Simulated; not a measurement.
{"formula": "NbSb3O8", "space_group": "Pc", "property": "lattice thermal conductivity", "of": {"temperature_K": 600}, "method": {"name": "the phonons' Boltzmann equation with three-phonon, four-phonon and isotope scattering, and wave-like tunnelling between branches, on forces from r²SCAN", "program": "The DFT code, phono3py 4.13 and FourPhonon 1.3, with our own scripts for the force constants", "known_error": "In our test of r²SCAN near 300 K on 7 crystals with such strongly damped phonons, it was typically a factor of 1.4 from the measured value, and mostly too low."}, "notes": ["The crystal is taken as perfectly ordered, and any mixing of its elements on one kind of site, as in a solid solution, would usually lower the conductivity, and greatly if their masses differ widely.", "The conductivity is a mean over directions, for the perfect lattice as it is at 0 K, whether or not that survives to this temperature.", "The force constants were fitted to the forces in 142 randomly displaced supercells, with Born charges found by perturbation theory with r²SCAN.", "The strongest bonds set the cubic forces' share, which says little of a loosely held atom.", "The carriers' medians are weighted by the heat that each mode carries, and that of the free path needn't be the product of the other two. These medians follow whichever modes still carry the heat, so more scattering can raise them.", "Branches are counted from the lowest at each wavevector.", "The phonons' mesh has 243 wavevectors, and a listed mode's share of the heat is that of all its equivalent wavevectors together. The modes nearest Γ also stand for the longer waves that the mesh misses, so their shares, and those of the lowest frequencies, depend on the mesh. The four-phonon rates are sampled at random, so the lifetime and share of a mode that is scattered mostly that way can be far off.", "Tunnelling between branches is in the conductivity, and is left out of the shares of the heat and of the medians.", "An element's sites are numbered in the order in which the structure lists them.", "Wavevectors q are in the reciprocal axes of the conventional cell.", "The values leave out spin–orbit coupling.", "The remaining notes are on the crystal's structure and ground state.", "The gap in r²SCAN is typically 20 to 30% too narrow, by our tests."], "caution": "Some of these results are doubtful; see the notes after them.", "values": {"conductivity_W_per_m_K": 1.8, "conductivity_by_axis_W_per_m_K": {"a": 1.5, "b": 2.1, "c": 1.8}, "principal_conductivities_W_per_m_K": [1.5, 1.8, 2.1], "isotopically_pure_conductivity_W_per_m_K": 1.8, "conductivity_in_100_nm_grains_W_per_m_K": 1.7, "conductivity_by_axis_within_one_100_nm_grain_W_per_m_K": {"a": 1.4, "b": 1.9, "c": 1.7}, "frequency_below_which_heat_is_carried_in_100_nm_grains_cm-1": {"50%": 68, "90%": 329}, "percent_of_heat_by_the_lowest_three_branches_in_100_nm_grains": 48, "lattice_thermal_diffusivity_mm2_per_s": 0.63, "isochoric_heat_capacity_MJ_per_m3_K": 2.88, "heat_carriers": {"median_free_path_nm": 4.5, "median_speed_km_per_s": 2.3, "median_lifetime_ps": 2.1, "percent_of_heat_capacity_that_carries_half_the_heat": 0.94}, "frequency_below_which_heat_is_carried_cm-1": {"50%": 57, "90%": 298}, "percent_of_heat_by_frequency_cm-1": {"0 to 50": 43, "50 to 100": 22, "100 to 150": 13, "150 to 200": 7, "200 to 250": 3, "250 to 300": 3, "300 to 350": 2, "350 to 400": 2, "400 to 450": 1, "450 to 500": 1, "over 500": 5}, "percent_of_heat_by_branch": {"1": 17, "2": 25, "3": 11, "4": 3, "5": 3, "6": 1, "7 to 72": 39}, "modes_that_carry_the_most_heat": [{"branch": 3, "at": "q = (0, 1/9, 0)", "equivalent_wavevectors": 2, "frequency_cm-1": 37, "speed_km_per_s": 5.3, "lifetime_ps": 11, "percent_of_heat": 4.8}, {"branch": 2, "at": "q = (0, 1/9, 0)", "equivalent_wavevectors": 2, "frequency_cm-1": 27, "speed_km_per_s": 3.8, "lifetime_ps": 13, "percent_of_heat": 3.0}, {"branch": 2, "at": "q = (0, 1/9, 1/3)", "equivalent_wavevectors": 4, "frequency_cm-1": 42, "speed_km_per_s": 3.4, "lifetime_ps": 7.1, "percent_of_heat": 3.0}, {"branch": 2, "at": "q = (1/9, 0, 0)", "equivalent_wavevectors": 2, "frequency_cm-1": 32, "speed_km_per_s": 3.5, "lifetime_ps": 12, "percent_of_heat": 2.7}, {"branch": 2, "at": "q = (1/9, 0, −1/3)", "equivalent_wavevectors": 2, "frequency_cm-1": 34, "speed_km_per_s": 3.2, "lifetime_ps": 11, "percent_of_heat": 2.6}, {"branch": 1, "at": "q = (1/9, 1/9, −1/3)", "equivalent_wavevectors": 4, "frequency_cm-1": 33, "speed_km_per_s": 2.6, "lifetime_ps": 10, "percent_of_heat": 2.5}, {"branch": 2, "at": "q = (0, 0, 1/3)", "equivalent_wavevectors": 2, "frequency_cm-1": 29, "speed_km_per_s": 2.9, "lifetime_ps": 12, "percent_of_heat": 2.2}, {"branch": 2, "at": "q = (1/9, 1/9, 0)", "equivalent_wavevectors": 4, "frequency_cm-1": 31, "speed_km_per_s": 3.1, "lifetime_ps": 7.0, "percent_of_heat": 2.2}], "heat_capacity_weighted_anharmonic_linewidth_percent_of_frequency": 5.9, "cubic_forces_at_classical_thermal_displacements_percent_of_harmonic": 19, "four_phonon_percent_of_heat_carrying_phonons_scattering": 21, "tunnelling_percent_of_conductivity": 45}, "structure": {"cell": {"a": 4.893, "b": 5.511, "c": 12.837, "beta": 112.31}, "sites": [["Nb", "2a", 0, 0.1232, 0], ["Sb", "2a", 0.2885, 0.2167, 0.7496], ["Sb", "2a", 0.5149, 0.3792, 0.5067], ["Sb", "2a", 0.7061, 0.2745, 0.2558], ["O", "2a", 0.1741, 0.3951, 0.9601], ["O", "2a", 0.2442, 0.1072, 0.4571], ["O", "2a", 0.3276, 0.0998, 0.1641], ["O", "2a", 0.4995, 0.3991, 0.6649], ["O", "2a", 0.5128, 0.4291, 0.3523], ["O", "2a", 0.6865, 0.0697, 0.8525], ["O", "2a", 0.7651, 0.3306, 0.0603], ["O", "2a", 0.8597, 0.1683, 0.5649]], "relaxed_in": "r²SCAN", "starting_structure": "a calculated one from the Materials Project"}, "ground_state": {"method": "r²SCAN", "program": "dft", "energy_above_hull_meV_per_atom": 3, "magnetic_order": "none"}, "notes_on_the_results": {"notes": ["The direction of the lowest principal value lies 1° from a.", "The conductivity would be 17% higher without four-phonon scattering, and unchanged in the relaxation-time approximation.", "Our own correction for the longest sound waves, which phono3py's mesh samples poorly, gives 8% of the conductivity.", "The grains' walls are taken to scatter every phonon. The conductivity in grains includes 0.81 W/(m K) of tunnelling, which was calculated again with the walls' scattering added to the modes' widths. The values by axis within one grain include tunnelling.", "Tunnelling isn't calculated again for the mean values without four-phonon scattering and with one isotope of each element, but is held at 0.80 W/(m K).", "By the fitted force constants, the lowest optical mode at Γ is 51 cm⁻¹, with 70% of its kinetic energy on Sb (27% on Sb1 and 25% on Sb3), 16% on O and 14% on Nb; and the lowest mode of the waves that double the cell, at q = (0, 0, 1/2), is 35 cm⁻¹, with 65% of its kinetic energy on Sb (24% on Sb1 and 22% on Sb3), 19% on O and 16% on Nb. Under 40 cm⁻¹ the fit can be off by tens of cm⁻¹, and can hide a weak instability. A mode can be low because its atoms are heavy, so these shares needn't show which atom is held most loosely.", "At 600 K its phonons are strongly damped. Heat then also shifts their frequencies, which is left out, and can change the value by a third or more.", "A separate calculation of its harmonic spectrum, by frozen waves, found no imaginary mode at its own wavevectors.", "The remaining notes are on the crystal's structure and ground state.", "Learned potentials relaxed some other structures of this formula and put them higher, and DFT didn't calculate them, so one may still be lower."]}, "run_times": {"this_property": ["Drawing of randomly displaced supercells: 4 s on 4 vCPUs (Intel Xeon).", "r²SCAN single point, 136 runs: from 5 s (96 atoms, 2 k-points) to 57 s (120 atoms, 2×2×2 k-mesh) on 16 vCPUs, summing to 31 min.", "r²SCAN single point, 10 runs (72 atoms, 3 k-points): 30 to 38 s each on 4 vCPUs (Intel Xeon), summing to 5.5 min.", "r²SCAN DFPT permittivity and Born charges with their ground state (24 atoms, 48 k-points, further k-points of its own for the field's response): 19 s on 16 vCPUs (AMD EPYC).", "phono3py and FourPhonon, phonon Boltzmann transport with three-phonon scattering and randomly sampled four-phonon processes, after a fit of force constants to given forces (24 atoms, 243 three-phonon q-points): 16 min on 16 vCPUs (Intel Xeon).", "Together these used 13 vCPU-hours."]}}